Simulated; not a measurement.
{"step": "IrCl(CO)3* → IrCl(CO)2* + CO*", "covered_by": "CH3*, 12 in the cell, or 7.6 a nm²", "face": "IrSi(011)", "about": "Part of a network of reactions for the thermal atomic layer deposition of IrSi on itself. The slab was cut from the crystal at rev-vdW-DF2's lattice (a = 5.556, b = 3.295, c = 6.265 Å), and is 7.4 Å thick, with its lowest 50% of atoms held and Si outermost. In rev-vdW-DF2 it had the lowest surface energy, by only 1 to 3%, of 38 endings of 9 low-index faces that aren't polar, each in its smallest cell, at chemical potentials midway between those of the film's equilibria with its two neighbouring solids. In rev-vdW-DF2's tests of this slab with Cl, CO and an adatom, a finer k-mesh than the energies' moved an energy of adsorption by up to 0.03 eV (1.6%), and more held layers by 0.07 eV (4.1%), where the percentages are of those energies' mean size.", "method": "Plane-wave PAW DFT in our DFT code. rev-vdW-DF2 made the structures and vibrations, from starts that learned potentials proposed, and r²SCAN+rVV10, optB88-vdW and RPBE are single points on those structures. optB88-vdW is close kin to rev-vdW-DF2, so their agreement shows little. RPBE has no dispersion, so it binds large fragments too weakly, to the slab and to each other. A star marks what is adsorbed. Energies are electronic, with no zero-point energy unless they say so. PET-MAD ran with D3 dispersion. The slab is Ir48Si48, with its lowest 48 atoms held, in a cell of 1.57 nm² by 25 Å, with a dipole correction. Its k-mesh is 2×2 shifted for structures and 2×2 shifted for energies, which are extrapolated from a Gaussian smearing of 0.2 eV. Each energy had a search for lower electronic states. rev-vdW-DF2's also tested for a magnet, and the other methods have spin only where it found one. In a bond or a structure the slab's atoms are marked (s) and the layer's (l), and z is from the slab's highest atom under the layer alone. Atoms count as bonded within 1.22 times the sum of their covalent radii plus 0.1 Å, and hollows of different stacking aren't told apart. Wavenumbers are with the slab held still, so by the reduced mass the stretch of a bond to one of its atoms is too low, by up to about half where that atom is much the lighter. The layer is held still too, so the stretch of a heavy atom's bond to one of its light atoms can be several times too low. The layer's copies are spectators, and whatever the equation names is added to them. Every structure has that same count, which stay whole on the slab but are arranged anew, and its energy is taken against the layer alone, as its own search arranged it, which needn't be the lowest way. What is added can squeeze the spectators into the rest of a small cell, which can cost more than on a wide face at this coverage. Only a metal atom that is added, bare or in a complex, may bond to spectators, and not if one of its ligands is their like. Any other bond to one counts as another species, and so as another step. Whether such a layer would form, or last at a process's temperature, isn't tested here. Each reactant and product is at its lowest found, in a cell of its own with the whole layer. But IrCl(CO)3* was sought by landing the free molecule, so a lower form may lie behind a barrier. A path may pass through such a form, and the values still count from the given one.", "the_layer_alone_in_rev-vdW-DF2": {"copies_by_their_bonds": {"C to 1 Si": 8, "C to 1 Ir": 4}}, "search": "The learned potential PET-MAD began 18 scans and 40 guesses with the bonds half made, tried tops in 64 further arrangements of the spectators, and refined the lowest. DFT tried 3 of its lowest paths, and a lower one may exist. Moves between sites, of the spectators too, are taken to be faster than the step.", "known_errors": ["Against 15 barriers of small molecules on Ru, Rh, Ir and NiAl, derived from measurements (three are those of functionals that match molecular beams, one of them RPBE), the mean absolute error was 0.41 eV (46% of the mean size) in rev-vdW-DF2, 0.50 (55%) in r²SCAN+rVV10, 0.35 (39%) in optB88-vdW and 0.16 (18%) in RPBE. On average rev-vdW-DF2 put the 7 from the gas 0.56 eV (77%) too low, the 5 splittings on the surface 0.29 eV (31%) too low and the 3 recombinations 0.28 eV (22%) too high. In rev-vdW-DF2, 29 differences between them of over 0.2 eV (0.87 on average) were 58% off, and 86% had the right sign. So rev-vdW-DF2 missed our pass mark (0.2 eV and 25%, with differences under 50% off and 85% right in sign). RPBE met it. Trends between faces are barely tested. No measured case had a halogen, a precursor or a large ligand, or was on Mo or a silicide.", "In all 26 whole reactions that were checked against tabulated enthalpies (of metal halides, carbonyls and RuO₄), all four methods put the way from the gaseous precursor to the film too far uphill, by a mean 1.6 to 1.9 eV a molecule (47% to 57% of the mean size). Their spread doesn't show this error, and how it's shared among the steps is unknown.", "That check is of clean faces. Among spectators only two values were checked, water's binding among O on Ru and CO's barrier to burning among O on Rh (with 0.44 of a layer, against the measured 0.5), and the mean absolute error was 0.18 eV (20% of the mean size) in rev-vdW-DF2, 0.33 (37%) in r²SCAN+rVV10, 0.18 (21%) in optB88-vdW and 0.27 (30%) in RPBE. These are too few for a pass.", "A lower arrangement may exist. A fragment that is no step's reactant has seldom had such a start.", "Of 161 random states and tops on covered faces, a search twice as long from another seed found one lower by over 0.1 eV for 29 (18%), by 1.12 eV at most, and only a higher one for 25. It found one for 1 of the 2 that had none.", "In 14 random cases with no spin in the narrower cells, VASP's r²SCAN+rVV10 gave the saddles' heights over their two ends within 0.008 eV of this program's on average (1.0% of their mean size), and 0.04 eV at worst."], "outcome": "The top is a saddle that was converged on DFT's forces, with a negative curvature along its mode. DFT relaxations from its two sides gave the structures before and after it. Those could stop at 0.05 eV/Å, so either may be a shelf and no true minimum.", "top_above_the_reactants_eV": {"covered": {"rev-vdW-DF2": 0.72, "r²SCAN+rVV10": 0.49, "optB88-vdW": 1.12, "RPBE": 2.73, "range": "2.24 eV, 177% of their mean size (0.63 eV without RPBE)"}, "clean": {"rev-vdW-DF2": 0.05, "r²SCAN+rVV10": 0.02, "optB88-vdW": 0.06, "RPBE": 0.01}}, "top_above_the_free_molecule_eV": {"covered": {"rev-vdW-DF2": 0.24, "r²SCAN+rVV10": -0.09, "optB88-vdW": 0.45, "RPBE": 2.97, "range": "3.06 eV, 326% of their mean size (0.54 eV without RPBE)", "signs": "differ"}, "clean": {"rev-vdW-DF2": -2.91, "r²SCAN+rVV10": -3.42, "optB88-vdW": -2.82, "RPBE": -1.56}}, "rise_of_the_top_from_the_clean_face_eV": {"rev-vdW-DF2": 3.15, "r²SCAN+rVV10": 3.32, "optB88-vdW": 3.27, "RPBE": 4.54, "range": "1.39 eV, 39% of their mean size (0.17 eV without RPBE)", "signs": "agree"}, "rates": {"about": "By transition-state theory, at kT/h over the highest in free energy of the top and the two sides, with no tunnelling, diffusion or count of equivalent paths. Where two fragments meet, a constant is per site, and is to be multiplied by both coverages. The adsorbate's atoms vibrate harmonically on a rigid slab, with imaginary modes and those under 50 cm⁻¹ raised to that, which understates the entropy of what is loosely bound. They leave out the layer's own vibrations and the entropy of its arrangements. The products apart have no energy here, so no rise to them is counted.", "°C": [200, 300, 400], "forward": {"rev-vdW-DF2_zero_point_change_to_the_top_eV": -0.01, "rev-vdW-DF2_prefactor_over_the_top_at_300_°C_per_s": "2.0e+10", "log10_rate_constant_per_s": {"rev-vdW-DF2": [2.8, 4.1, 5.0], "r²SCAN+rVV10": [5.3, 6.1, 6.7], "optB88-vdW": [-1.4, 0.6, 2.0], "RPBE": [-18.6, -13.5, -10.0], "range": [23.9, 19.6, 16.7], "range_without_RPBE": [6.7, 5.5, 4.7]}}, "from_the_gas": {"about": "Of an ideal gas that is trapped at every collision, and then either leaves or takes this step, on 15 sites a nm². It assumes a free way to where the path begins, which may be a ready hole in the layer, so the real chance may be orders of magnitude lower.", "collisions_per_site_and_s_at_10_Pa": [4600.0, 4200.0, 3800.0], "log10_chance_per_collision_if_the_way_in_is_free": {"rev-vdW-DF2": [-9.7, -9.1, -8.7], "r²SCAN+rVV10": [-6.2, -6.2, -6.2], "optB88-vdW": [-11.9, -11.0, -10.2], "RPBE": [-38.9, -33.2, -29.1], "range": [32.7, 27.0, 22.9], "range_without_RPBE": [5.7, 4.8, 4.0]}}}, "in_rev-vdW-DF2": {"apart": {"IrCl(CO)3*": "it lies clear of the slab"}, "along_the_path": {"before": {"eV_against_the_top_on_the_structures_mesh": -0.07, "parting_Ir1–C4_Å": 2.16, "bonded": "Ir to 2 Ir and 1 Si; C to 1 Ir; Cl to 1 Si"}, "top": {"eV_against_the_top_on_the_structures_mesh": 0.0, "parting_Ir1–C4_Å": 2.54, "bonded": "Ir to 2 Ir and 1 Si; C to 1 Ir; Cl to 1 Si"}, "after": {"eV_against_the_top_on_the_structures_mesh": -0.36, "parting_Ir1–C4_Å": 3.23, "bonded": "Ir to 2 Ir and 2 Si; C to 2 Ir; Cl to 1 Si"}}, "at_the_top": {"bonds_to_the_slab_Å": {"Ir1–Si(s)": [2.31], "Ir1–Ir(s)": [2.86, 2.89], "C4–Ir(s)": [1.87], "Cl8–Si(s)": [2.26]}, "own_bonds_Å": {"Ir1–C2": 1.89, "C2–O3": 1.15, "C4–O5": 1.17, "Ir1–C6": 1.86, "C6–O7": 1.16, "Ir1–Cl8": 2.62}, "bader_charge_e": -1.11, "bader_charges_e": {"Ir1": 0.06, "C2": 0.98, "O3": -1.1, "C4": 0.86, "O5": -1.12, "C6": 0.96, "O7": -1.11, "Cl8": -0.64}, "work_function_eV": {"the_layer_alone": 4.38, "with_it": 4.66}, "wavenumbers_cm-1": "88i 62 74 86 96 108 129 138 148 158 187 233 278 402 415 438 459 474 492 503 537 1886 1966 2015", "to_the_nearest_spectators_Å": ["C6–H(l) 2.19", "O7–H(l) 2.42", "O5–H(l) 2.44"], "structure_Å": "Ir1 0.00 0.00 1.71; C2 -1.23 0.18 3.14; O3 -1.98 0.14 4.01; C4 -1.31 2.11 1.14; O5 -1.72 2.68 2.08; C6 0.68 -1.57 2.45; O7 0.93 -2.54 3.03; Cl8 1.80 1.84 2.21; Ir(s) -0.76 1.61 -0.57; Ir(s) 1.31 -0.30 -0.82; Si(s) -0.97 -0.92 -0.18; Si(s) 1.69 1.96 -0.05; H(l) 2.61 -1.72 1.43; H(l) -0.77 -3.94 2.02; H(l) -4.13 2.33 1.98"}}, "notes": ["IrCl(CO)3* is bound differently on the clean face (Ir to 2 Ir and 1 Si; C to 1 Ir; Cl to 1 Si), so the two faces' values are of unlike states.", "In RPBE the reactant lies above the free molecule at this structure, so barriers and rates from that state mean little there."], "doubts": ["The barrier to getting through the layer from the gas has no estimate here, and may be what limits this step.", "Some of these results are doubtful; see the notes after them."], "notes_on_the_results": {"doubts": ["In rev-vdW-DF2 2 of 5 starts of IrCl(CO)3* didn't stay as they were. The lowest of those became IrCl(CO)2* + CO*, 0.34 eV below the given state, which may be short-lived.", "In rev-vdW-DF2 3 of 5 starts of IrCl(CO)3* on the clean face didn't stay as they were. The lowest of those became IrCl(CO)2* + CO*, 0.33 eV below the given state, which may be short-lived.", "On PET-MAD 38 of 112 starts of IrCl(CO)3* on the clean face broke up, so it may split as it lands. Its state is only the lowest that stayed whole."]}, "run_times": ["a search for a fragment's layers with the learned potential PET-MAD (176 atoms): 4,402 s on 16 vCPUs (AMD EPYC).", "anneals by molecular dynamics, and relaxations with a learned potential, and not DFT (144 atoms): 123 s on one shared H100.", "relaxations with a learned potential, and not DFT (144 atoms): 2 s on one shared H100.", "rev-vdW-DF2 relaxation of a slab in our DFT code, 5 runs (144 atoms): 119 to 501 s each on 16 vCPUs (AMD EPYC, Intel Xeon).", "rev-vdW-DF2 single point on a slab in our DFT code, with a search for lower electronic states, 3 runs (144 to 152 atoms): 44 to 514 s each on 16 vCPUs (AMD EPYC, Intel Xeon).", "a search for a fragment's poses with the learned potential PET-MAD (104 atoms): 1,069 s on 16 vCPUs (AMD EPYC).", "a search for a step's saddles with the learned potential PET-MAD, 2 runs (104 to 152 atoms): 1,167 to 2,859 s each on 16 vCPUs (AMD EPYC, Intel Xeon).", "a search for a fragment's poses among spectators with the learned potential PET-MAD (152 atoms): 2,156 s on 16 vCPUs (Intel Xeon).", "rev-vdW-DF2 search for a saddle and its ends in our DFT code, with the learned potential PET-MAD choosing the steps (152 atoms): 2,954 s on 16 vCPUs (Intel Xeon).", "r²SCAN+rVV10 single point on a slab in our DFT code, with a search for lower electronic states, 2 runs (144 to 152 atoms): 213 to 255 s each on 16 vCPUs (AMD EPYC, Intel Xeon).", "optB88-vdW single point on a slab in our DFT code, with a search for lower electronic states, 2 runs (144 to 152 atoms): 58 to 102 s each on 16 vCPUs (AMD EPYC, Intel Xeon).", "RPBE single point on a slab in our DFT code, with a search for lower electronic states, 2 runs (144 to 152 atoms): 41 to 45 s each on 16 vCPUs (AMD EPYC, Intel Xeon).", "rev-vdW-DF2 force constants of an adsorbate by finite differences in our DFT code, 2 runs (152 atoms): 894 to 1,146 s each on 16 vCPUs (Intel Xeon)."]}